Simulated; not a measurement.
{"material": "Ruddlesden–Popper Sr₂TiO₄ with 2 Pb for Sr in 4 formula units, in the lowest arrangement found, stress-free", "wanted": "its permittivity, soft modes and gap, as a capacitor's dielectric", "series": ["Ruddlesden–Popper Sr₂TiO₄ with 2 M for Sr in 4 formula units, in the lowest arrangement found, stress-free: M changes", "Ruddlesden–Popper Sr₂TiO₄ with n times 1 Pb for Sr, in the lowest arrangement found, stress-free: the share changes"], "method": "Plane-wave PAW DFT in VASP 6.6.1 (a patched build, r10), at 0 K and without spin, in a neutral periodic cell, Sr₆Pb₂Ti₄O₁₆. It has a cutoff of 600 eV, mostly the GW potentials, a correction for Pulay stress, and 8 k-points, moved a quarter of a step off Γ. The learned potential PET-MAD relaxed all 5 distinct arrangements of the added and missing atoms. It then searched for distortions from 184 shaken starts, and PBEsol relaxed its lowest 6 minima and went on from the lowest. The arrangements had two searches, of which the second and longer favoured symmetric ones, and replaced the first only if PBEsol put it 3 meV per formula unit lower. As the cell repeats, its added Pb atoms form endless rows of sites under 4 Å apart. Each functional relaxed the atoms and the lattice itself, and went on downhill wherever a vibration at Γ was unstable, alone or with a strain, whose stiffness was taken from the learned potential. So only distortions with this cell's period were tried. PBEsol then relaxed the cell again from forms in which some or all of its oppositely polarised chains of octahedra were made parallel. None ended in another form of this phase that was clearly lower. Force constants are by central differences: along all 81 directions in PBEsol, and along the soft and polar ones (17 in r²SCAN+rVV10 and 17 in the LDA) in the others, with PBEsol's between the rest. Optical permittivities and Born charges are by perturbation theory, which VASP doesn't have for meta-GGAs. So each permittivity that is labelled r²SCAN+rVV10 has that functional's structure and forces, but PBEsol's optical part and Born charges on that structure. For fields of 1 MV/cm, the atoms are relaxed at fixed strain under the field's forces on their zero-field Born charges, with the symmetry that the field leaves. Gaps are on a finer mesh through Γ. A hybrid's is for the r²SCAN+rVV10 structure, as PBEsol's gap there plus the hybrid's change from it on a coarse mesh. The dielectric-dependent hybrid is PBE0 with its share of exact exchange set to 1 over PBEsol's mean optical permittivity there.", "definitions": "Permittivities are relative and at fixed strain, for one domain with classical ions at 0 K, and have no part from moving walls, hopping defects or carriers. a, b and c are the conventional axes of the ideal Ruddlesden–Popper structure, as this cell deforms them. Where it shears them, values along a, b and c are along the three perpendicular directions that lie nearest to them. A mean is a third of the trace. A numerical range is for every force constant being 0.1 eV/Å² stiffer or softer, and a permittivity is given as over a value where a direction that carries a dipole is too flat to resolve. The permittivity between two fields is the change in electric displacement over the change in field, each applied to the relaxed cell. An axis's soft mode is the lowest transverse vibration that gives at least a tenth of the ions' permittivity along it, or else the one that gives most. Where several give about a tenth, a slight change in the forces can change which that is. A negative frequency is an imaginary one. A polar distortion is one that allows a polarisation which the ions on their ideal sites wouldn't, and may be only a dopant's off-centring. Shifts are from the nearest ideal sites, less the anions' mean shift. Their polarisation has no part from the electrons, and includes that of the atoms that move around a dopant or vacancy, which isn't ferroelectricity. Space groups hold within 0.012 Å, and coordinations are Hoppe's effective ones. A cell's framework is the bonds of the cations on Ti's sites, up to 1.3 times each one's mean length. The cell counts as its phase while it keeps most of the ideal framework's bonds, gains few others, and keeps roughly its shape, so it may be tilted, distorted, or rebuilt around a dopant.", "known_errors": ["Against measurements, where the first method is judged by marks that were set beforehand. In these checks alone, a cell with any polar distortion counts as having a 1/ε of 0, since none of the measured crystals is ferroelectric.", "1/ε of titanates and KTaO₃ at room temperature, in r²SCAN+rVV10, PBEsol and the LDA: 5 values are off by a mean 46%, 61% and 32%, or with signs −43%, −61% and −12% (mark 20%). That misses. Scored again afterwards, with each polar cell's own permittivity: 5 values are off by a mean 36%, 42% and 32%, or with signs −33%, −41% and −12%.", "1/ε of rutile, titanates and BaZrO₃ under 50 K, in r²SCAN+rVV10, PBEsol and the LDA: 6 values are off by a mean 32%, 49% and 31%, or with signs −27%, −49% and −2.7% (mark 20%). That misses.", "1/ε between undoped oxides or their axes, in r²SCAN+rVV10, PBEsol and the LDA: 20 changes are off by 23%, 24% and 26% of their mean size (mark 50%); the sign is right in 20, 20 and 20 of 20 (mark 80%). That passes. Scored again afterwards, with each polar cell's own permittivity: 20 changes are off by 24%, 26% and 26% of their mean size; the sign is right in 20, 19 and 20 of 20.", "1/ε with doping or alloying, in rutile, perovskites and MgO, where Al in rutile has only a sign, in r²SCAN+rVV10, PBEsol and the LDA: 7 changes are off by 132%, 122% and 136% of their mean size (mark 50%); the sign is right in 8, 5 and 7 of 10 (mark 80%). That misses. Scored again afterwards, with each polar cell's own permittivity: 7 changes are off by 62%, 72% and 63% of their mean size; the sign is right in 8, 6 and 7 of 10.", "Whether a crystal, alloy or strained film is ferroelectric when cold, in r²SCAN+rVV10, PBEsol and the LDA: it's right in 17, 15 and 17 of 19 (mark 80%). That passes.", "SrTiO₃'s permittivity between ±1 MV/cm at room temperature, from a fit that is probably extrapolated, and which of two directions in rutile a field lowers more, in r²SCAN+rVV10, PBEsol and the LDA: 1 value is off by 39%, 54% and 17%, or with signs 39%, 54% and 17% (mark 30%); the sign is right in 1, 1 and 1 of 1 (mark 100%). That misses.", "Undoped oxides' soft modes at room temperature, in r²SCAN+rVV10, PBEsol and the LDA: 11 values are off by a mean 17%, 27% and 15%, or with signs −14%, −27% and −9% (mark 15%). That misses.", "Undoped oxides' lattice constants at room temperature, in r²SCAN+rVV10, PBEsol and the LDA: 12 values are off by a mean 0.2%, 0.3% and 1.2%, or with signs −0.2%, −0.3% and −1.2% (mark 0.5%). That passes.", "Undoped oxides' optical permittivity, which for the first method is PBEsol's on its structure, in r²SCAN+rVV10, PBEsol and the LDA: 7 values are off by a mean 15%, 16% and 15%, or with signs 15%, 16% and 15% (mark 10%). That misses.", "Undoped oxides' gaps, mostly optical ones, in HSE06, the dielectric-dependent hybrid, r²SCAN+rVV10, PBEsol and the LDA: 18 values are off by a mean 8%, 6%, 29%, 42% and 40%, or with signs −2.6%, 3.0%, −29%, −42% and −40% (mark 10%); 11 changes are off by 38%, 20%, 38%, 48% and 43% of their mean size (mark 50%); the sign is right in 10, 11, 10, 9 and 10 of 11 (mark 80%). That passes.", "A ferroelectric cell's permittivity is that of one frozen domain. So a dopant or strain that makes it more polar can lower it here, and yet raise it at room temperature, by bringing the Curie point nearer. No such permittivity has a check against measurements.", "A finer k-mesh moved a soft mode's force constant by up to 0.1 eV/Å² in rutile, anatase and SrTiO₃, which is about 3% of a permittivity of 100, and 30% of one of 1,000. Equivalent axes can differ by as much. Four cases were repeated whole on finer meshes, which moved their gaps by under 1%.", "In the first 63 repeats in Quantum ESPRESSO, with other potentials, PBEsol's 1/ε differed by a median 3%. Soft crystals differed more: KTaO₃'s permittivity was about 330 here and 2,500 there, and BaO's 109 and 75.", "A doped cell is one arrangement, and not an average over them. So the arrangement, and the cell's shape, can decide the sign of a change, and of a trend with the share.", "The learned potential slightly favours polar forms. Of the first 135 cells that were searched again from another seed, two ended lower, by 1 and 4 meV per formula unit. "], "static_permittivity_along_a_b_c": {"r²SCAN+rVV10": [43.7, 79.3, 25.1], "PBEsol": [49.5, 97.0, 26.2], "LDA": [49.3, 76.6, 24.4]}, "mean_static_permittivity": {"r²SCAN+rVV10": 49.4, "PBEsol": 57.6, "LDA": 50.1}, "optical_permittivity_along_a_b_c": {"PBEsol on the r²SCAN+rVV10 structure": [5.76, 5.9, 5.36], "PBEsol": [5.76, 5.9, 5.37], "LDA": [5.85, 5.95, 5.4]}, "along b (the most polarisable axis in PBEsol)": {"static_permittivity's_numerical_range": {"r²SCAN+rVV10": [76.2, 82.8], "PBEsol": [91.7, 103], "LDA": [73.4, 80.3]}, "permittivity_between_fields_of_±1_MV_per_cm": {"r²SCAN+rVV10": 75.5, "PBEsol": 89.6, "LDA": 73.9}, "polarisation_gained_in_each_field_uC_per_cm2": {"r²SCAN+rVV10": [6.6, 6.6], "PBEsol": [7.85, 7.85], "LDA": [6.46, 6.46]}, "energy_stored_in_each_field_J_per_cm3": {"r²SCAN+rVV10": [3.21, 3.21], "PBEsol": [3.76, 3.76], "LDA": [3.17, 3.17]}}, "soft_mode_along_a_b_c_per_cm": {"r²SCAN+rVV10": [151, 143, 206], "PBEsol": [140, 90, 197], "LDA": [147, 97, 206]}, "its_share_of_the_ions'_permittivity": {"r²SCAN+rVV10": [0.17, 0.25, 0.29], "PBEsol": [0.15, 0.14, 0.29], "LDA": [0.22, 0.11, 0.26]}, "the_cell's_lowest_and_highest_optical_vibration_per_cm": {"PBEsol": [58, 801]}, "gap_eV": {"r²SCAN+rVV10": 1.75, "PBEsol": 1.4, "LDA": 1.26, "HSE06": 2.6, "dielectric-dependent hybrid": 2.76}, "dielectric-dependent_hybrid's_share_of_exact_exchange": 0.176, "space_group": {"r²SCAN+rVV10": "P-1", "PBEsol": "P-1", "LDA": "P-1"}, "a_b_c_A": {"r²SCAN+rVV10": [3.904, 3.879, 12.635], "PBEsol": [3.9, 3.876, 12.583], "LDA": [3.857, 3.84, 12.46]}, "angles_deg": {"r²SCAN+rVV10": [89.8, 88.3, 89.9], "PBEsol": [89.8, 88.6, 89.9], "LDA": [89.7, 88.6, 89.9]}, "volume_per_formula_unit_A3": {"r²SCAN+rVV10": 95.63, "PBEsol": 95.09, "LDA": 92.26}, "mean_polar_shift_of_Ti_along_a_b_c_A": {"r²SCAN+rVV10": [0.0, 0.0, 0.0], "PBEsol": [0.0, 0.0, 0.0], "LDA": [0.0, 0.0, 0.0]}, "mean_angle_at_the_anions_that_join_octahedra_deg": {"r²SCAN+rVV10": 175.5, "PBEsol": 175.6, "LDA": 176.0}, "what_explains_them_in_r²SCAN+rVV10": {"by_element": {"Sr": {"mean_bond_A": 2.662, "shortest_bond_A": 2.465, "coordination": 8.6, "largest_shift_A": 0.07, "mean_PBEsol_born_charge_along_a_b_c_e": [2.43, 2.41, 2.83]}, "Pb": {"mean_bond_A": 2.527, "shortest_bond_A": 2.363, "coordination": 5.7, "largest_shift_A": 0.2, "mean_PBEsol_born_charge_along_a_b_c_e": [3.06, 3.31, 3.18]}, "Ti": {"mean_bond_A": 1.953, "shortest_bond_A": 1.867, "coordination": 5.8, "largest_shift_A": 0.08, "mean_PBEsol_born_charge_along_a_b_c_e": [6.66, 7.02, 5.16]}, "O": {"largest_shift_A": 0.35, "mean_PBEsol_born_charge_along_a_b_c_e": [-2.96, -3.07, -2.75]}}, "framework's_bonds": {"ideal": 24, "lost": 0, "new": 0}, "valence_edge": {"over_the_mean_potential_at_the_oxygen_cores_eV": 122.82, "elements'_shares": {"O": 0.69, "Pb": 0.28}}, "conduction_edge": {"over_the_mean_potential_at_the_oxygen_cores_eV": 124.58, "elements'_shares": {"Ti": 0.92, "O": 0.06}}}, "changes": {"from": "Ruddlesden–Popper Sr₂TiO₄, stress-free", "1000 over the mean static permittivity": {"r²SCAN+rVV10": 1.5, "PBEsol": 2.0, "LDA": 0.5, "methods_agree_on_the_sign": "yes"}, "the permittivity between fields of ±1 MV/cm along the most polarisable axis": {"r²SCAN+rVV10": 8.1, "PBEsol": 7.5, "LDA": 8.1, "methods_agree_on_the_sign": "yes"}, "the gap, in eV": {"r²SCAN+rVV10": -0.68, "PBEsol": -0.6, "LDA": -0.73, "HSE06": -0.95, "dielectric-dependent hybrid": -1.06, "methods_agree_on_the_sign": "yes"}}, "r²SCAN+rVV10_structure": {"cell_A": [[3.906, 3.882, 0.065], [3.901, -3.877, 0.051], [-0.186, -0.022, -12.634]], "fractional_positions": {"Sr": "0.9945 0.4966 0.1441; 0.4983 0.9977 0.1463; 0.4913 0.9928 0.8555; 0.0087 0.0072 0.6445; 0.0017 0.0023 0.3537; 0.5055 0.5034 0.3559", "Pb": "0.0093 0.5180 0.8447; 0.4907 0.4820 0.6553", "Ti": "0.0062 0.5052 0.4948; 0.5057 0.0032 0.4965; 0.9943 0.9968 0.0035; 0.4938 0.4948 0.0052", "O": "0.0621 0.5088 0.6527; 0.0023 0.5117 0.3404; 0.2679 0.2642 0.4906; 0.9862 0.9992 0.1586; 0.9967 0.9529 0.8422; 0.5033 0.0471 0.6578; 0.5138 0.0008 0.3414; 0.2379 0.2316 0.0048; 0.2621 0.7684 0.4952; 0.2321 0.7358 0.0094; 0.7717 0.2585 0.4972; 0.7684 0.7653 0.5014; 0.4977 0.4883 0.1596; 0.4379 0.4912 0.8473; 0.7283 0.7415 0.0028; 0.7316 0.2347 0.9986"}}, "run_times": ["a search with the learned potential PET-MAD (28 atoms): 91 s on 16 vCPUs (Intel Xeon).", "a search with the learned potential PET-MAD (28 atoms): 195 s on 32 vCPUs (AMD EPYC).", "PBEsol relaxation in VASP, 9 runs (28 atoms): 278 to 729 s each on 16 vCPUs (AMD EPYC, Intel Xeon).", "PBEsol forces on displaced atoms in VASP, 5 runs (28 atoms): 1,009 to 1,798 s each on 16 vCPUs (AMD EPYC, Intel Xeon).", "r²SCAN+rVV10 relaxation in VASP (28 atoms): 995 s on 16 vCPUs (AMD EPYC).", "PBEsol permittivity and Born charges by perturbation theory in VASP, 2 runs (28 atoms): 1,362 to 1,414 s each on 16 vCPUs (AMD EPYC).", "r²SCAN+rVV10 forces on displaced atoms in VASP, 5 runs (28 atoms): 765 to 1,491 s each on 16 vCPUs (AMD EPYC).", "r²SCAN+rVV10 relaxation under constant forces in VASP (28 atoms): 1,363 s on 16 vCPUs (AMD EPYC).", "PBEsol relaxation under constant forces in VASP (28 atoms): 383 s on 16 vCPUs (AMD EPYC).", "LDA relaxation in VASP (28 atoms): 310 s on 16 vCPUs (Intel Xeon).", "LDA forces on displaced atoms in VASP, 3 runs (28 atoms): 199 to 935 s each on 16 vCPUs (AMD EPYC, Intel Xeon).", "LDA permittivity and Born charges by perturbation theory in VASP (28 atoms): 1,339 s on 16 vCPUs (AMD EPYC).", "LDA relaxation under constant forces in VASP (28 atoms): 236 s on 16 vCPUs (AMD EPYC).", "r²SCAN+rVV10 levels on a fine mesh in VASP (28 atoms): 587 s on 16 vCPUs (AMD EPYC).", "PBEsol levels on a fine mesh in VASP, 2 runs (28 atoms): 247 to 309 s each on 16 vCPUs (AMD EPYC).", "LDA levels on a fine mesh in VASP (28 atoms): 321 s on 16 vCPUs (AMD EPYC).", "HSE06 single point in VASP (28 atoms): 1,226 s on 32 vCPUs (AMD EPYC).", "dielectric-dependent hybrid single point in VASP (28 atoms): 1,024 s on 32 vCPUs (AMD EPYC)."]}